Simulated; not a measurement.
{"formula": "NaZnPO4", "space_group": "P2_1/c", "property": "relaxed structure and formation energy", "method": {"name": "r²SCAN", "program": "dft", "known_error": "On oxides and halides in our tests, it missed measured formation enthalpies by 0.07 eV per atom and volumes by 1% on average. Its competing phases and elements may have used any of our builds. Put on one zero, their energies agreed within 0.13 meV per atom in nine of ten, but about one magnetic run in fifty ended in another state."}, "notes": ["A learned potential took the relaxation's first steps, and DFT finished it. No distortion of lower symmetry was looked for, except any that an order of spins or orbitals brings, so the crystal may be unstable against one.", "The hull is built from a list of measured and predicted phases of these elements, in the same method. Most of those were relaxed by a learned potential and then loosely by DFT, which in a few left the potential's cell as it was.", "A label such as O1 counts that element's sites, in the structure's order.", "The formation energy is relative to bcc Na, hcp Zn, black P (measured enthalpies usually start from red P or else from white P, which lies higher) and O₂ molecules.", "The relaxed crystal is itself among the listed phases, one from the Materials Project.", "The gap in r²SCAN is typically 20 to 30% too narrow, by our tests."], "values": {"formation_energy_eV_per_atom": -2.275, "energy_above_hull_meV_per_atom": 0, "cohesive_energy_eV_per_atom": 4.75, "band_gap_eV": 4.58, "gap_is_direct": false, "least_direct_gap_eV": 4.6, "density_g_per_cm3": 3.19, "volume_Å3_per_atom": 13.63, "magnetic_order": "none", "dimensions_of_bonding": 3, "is_polar": false, "nearest_neighbours_Å": {"P–O": 1.53, "Zn–O": 1.93, "Na–O": 2.28}, "neighbours": {"Na": "6 O (4 at 2.28 to 2.34 and 2 at 2.70 to 2.99 Å) [1 more O at 3.41 Å]", "Zn": "4 O (2 at 1.93, 1 at 1.95 and 1 at 1.98 Å) [ZnO₄ tetrahedron, angles 105 to 116°]", "P": "4 O (1 at 1.53, 2 at 1.54 and 1 at 1.56 Å)", "O1, O3 and O4": "1 P at 1.53 to 1.54 Å, 1 Zn at 1.93 to 1.95 Å (P–O–Zn 129 to 132°) and 1 Na at 2.28 to 2.32 Å", "O2": "1 P at 1.56 Å, 1 Zn at 1.98 Å (P–O–Zn 119°) and 3 Na (1 at 2.34, 1 at 2.70 and 1 at 2.99 Å)"}, "shortest_distances_of_other_pairs_Å": {"Na–P": 3.09, "Na–Na": 3.24, "Na–Zn": 3.31, "Zn–Zn": 4.0}, "lowest_mixture_of_other_formulas": [{"formula": "Na2Zn5(PO4)4", "space_group": "Pbcn", "share_of_atoms": 0.643, "formation_energy_eV_per_atom": -2.209, "structure_is_from": "the Materials Project"}, {"formula": "Na4Zn(PO4)2", "space_group": "P2_1/c", "share_of_atoms": 0.357, "formation_energy_eV_per_atom": -2.33, "structure_is_from": "OQMD"}], "energy_above_that_mixture_meV_per_atom": -23}, "measured": ["Measured: volume 12.75 Å³/atom (diffraction)."], "structure": {"cell": {"a": 5.201, "b": 9.957, "c": 8.991, "beta": 124.95}, "sites": [["Na", "4e", 0.2007, 0.1164, 0.4841], ["Zn", "4e", 0.3019, 0.6699, 0.5068], ["P", "4e", 0.4202, 0.0983, 0.2195], ["O", "4e", 0.1126, 0.1265, 0.202], ["O", "4e", 0.3055, 0.6441, 0.087], ["O", "4e", 0.4164, 0.1745, 0.0701], ["O", "4e", 0.4724, 0.553, 0.714]], "relaxed_in": "r²SCAN", "before_relaxation": {"source": "a calculated one from the Materials Project", "space_group": "P2_1/c", "cell": {"a": 5.179, "b": 9.915, "c": 8.941, "beta": 125}, "sites": [["Na", "4e", 0.2001, 0.1172, 0.4849], ["Zn", "4e", 0.3016, 0.6697, 0.5057], ["P", "4e", 0.4205, 0.0976, 0.2204], ["O", "4e", 0.1133, 0.1252, 0.2038], ["O", "4e", 0.3042, 0.6438, 0.0859], ["O", "4e", 0.4138, 0.1739, 0.0699], ["O", "4e", 0.4738, 0.5537, 0.715]]}}, "notes_on_the_results": {"notes": ["Through its 6 O, Na shares edges with 2 Na, 1 Zn and 2 P, and corners with 2 Na (Na–O–Na 154°), 4 Zn and 2 P. Through its 4 O, Zn shares an edge with 1 Na, and corners with 4 Na and 4 P. Through its 4 O, P shares edges with 2 Na, and corners with 2 Na and 4 Zn.", "Another structure of this formula, in space group P2_1/c too, lies 1 meV per atom below the crystal, which counts as a tie, and its volume is about 7% smaller.", "No moments survive from a start with parallel spins.", "The band gap is indirect, from the zone-boundary point k = (0.5, 0, 0) to Γ. The least direct gap lies at Γ. Here k is in the reciprocal axes of the conventional cell."]}, "run_times": {"relaxation_and_ground_state": ["r²SCAN single point, 2 runs (28 atoms): 15 s (108 k-points) and 22 s (24 k-points, spin-polarised) on 16 vCPUs.", "r²SCAN relaxation (28 atoms, 24 k-points, 5 steps): 9 s on 16 vCPUs (AMD EPYC).", "r²SCAN single point with band energies (28 atoms, 24 k-points, bands at 77 k-points): 16 s on 16 vCPUs (AMD EPYC).", "r²SCAN single point with band energies (28 atoms, 24 k-points, bands at 10 k-points): 17 s on 4 vCPUs (AMD EPYC).", "Together these used 18 vCPU-minutes."]}}